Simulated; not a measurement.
{"formula": "Na3AuH4", "space_group": "Pmn2_1", "property": "refractive index and optical absorption", "method": {"name": "r²SCAN by independent particles, moved to HSE06's gap, without excitons, local fields, phonons or spin–orbit coupling", "program": "dft", "known_error": "In our tests on 54 crystals with direct gaps over 1.2 eV, it missed the refractive index measured below the gap by 3% on average, while Abbe numbers were about a quarter too high, and absorption near the edge was often only half the measured."}, "notes": ["If p, d or f levels of Au form a band edge, spin–orbit coupling mixes them, which can brighten a weak or forbidden transition, though not one that parity forbids, and can shrink the spread between polarisations.", "The onsets share the error of HSE06's gap. In our tests on 150 semiconductors to which it gave 1 to 4 eV, HSE06 missed the measured gap by 0.3 eV on average, and was up to about 1 eV too narrow in ionic ones.", "Coordinates of k are in the reciprocal axes of the conventional cell.", "The remaining notes are on the crystal's structure and ground state.", "The gap in r²SCAN is typically 20 to 30% too narrow, by our tests."], "caution": "Some of these results are doubtful; see the notes after them.", "structure": {"cell": {"a": 6.82, "b": 6.103, "c": 5.599}, "sites": [["Na", "2a", 0, 0.0955, 0], ["Na", "4b", 0.2411, 0.3334, 0.4936], ["Au", "2a", 0, 0.7921, 0.4804], ["H", "2a", 0, 0.0821, 0.4195], ["H", "2a", 0, 0.7799, 0.7979], ["H", "4b", 0.228, 0.6973, 0.3984]], "relaxed_in": "r²SCAN", "starting_structure": "a calculated one from the Alexandria database"}, "values": {"refractive_index_at_long_wavelengths": 2.03, "electronic_permittivity": 4.12, "refractive_index_at_589_nm": 2.17, "refractive_index_at_589_nm_by_polarisation": {"along a": 2.1, "along b": 2.22, "along c": 2.19}, "birefringence_at_long_wavelengths": 0.072, "birefringence_at_589_nm": 0.115, "abbe_number": 9.4, "onset_of_direct_absorption_at_1_per_μm_eV": 3.23, "onset_above_band_gap_eV": 0.48, "onset_of_direct_absorption_at_10_per_μm_eV": 3.53, "direct_absorption_at_589_nm_per_μm": 0, "efficiency_of_an_ideal_solar_cell_0.5_μm_thick_by_direct_absorption_percent": 3.6}, "ground_state": {"method": "r²SCAN", "program": "dft", "energy_above_hull_meV_per_atom": 39, "magnetic_order": "none"}, "notes_on_the_results": {"notes": ["Every transition is moved up by 0.49 eV, which makes the least direct gap 2.77 eV, as in HSE06. That is also its band gap, to within 0.02 eV.", "The transition across r²SCAN's least direct gap, at a point near k = (0, 0.13, 0), is weak: its Kane energy 2|p|²/m is 0.08 eV, as a mean over polarisations (0.00 along a, 0.01 along b and 0.23 along c). The first transition at that point whose mean Kane energy is 1 eV or more lies 0.52 eV higher.", "Direct absorption that is under 1 per μm, but can still matter in a thick piece, begins at the least direct gap of 2.77 eV.", "Some polarisation reaches 1 per μm at 3.14 eV, and at 3.41 eV all of them do, a spread of 0.27 eV. By axis, it is first reached at 3.41 eV along a, 3.18 eV along b and 3.14 eV along c.", "Up to 10 eV, the mean ε₂, smoothed by 0.1 eV, has a peak of 7.7 at 4.4 eV.", "Sunlight (AM1.5G) offers 3.5 mA/cm² above the band gap of 2.75 eV, of which a film 500 nm thick on a mirror, with no reflection at its front, absorbs 1.6. With only the radiative loss of a perfect absorber with that gap, a film's efficiency would be 3.6%.", "Spin–orbit coupling, which is left out, narrows the least direct gap by 0.06 eV, and may move the onsets by as much. The Abbe number would be lower, with the edge so near to blue light."]}, "run_times": {"this_property": ["HSE06 single point with band energies (16 atoms, 54 k-points, bands at 6 k-points): 51 s on 16 vCPUs (Intel Xeon).", "r²SCAN single point with independent-particle optics (16 atoms, 72 k-points, 36-point k-mesh for the optics, 100 bands, k·p interpolation between the k-points): 41 s on 4 vCPUs (Intel Xeon).", "r²SCAN single point with independent-particle optics (16 atoms, 72 k-points, 1 k-point for the optics, 24 empty bands): 42 s on 4 vCPUs (Intel Xeon).", "Together these used 19 vCPU-minutes."]}}